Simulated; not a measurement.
{"formula": "Sc2PuCl6", "space_group": "C2/m", "property": "relaxed structure and formation energy", "method": {"name": "r²SCAN+rVV10", "program": "dft", "known_error": "On compounds of Pa to Cm in our tests, with or without rVV10, it missed over 50 measured formation enthalpies by 0.07 to 0.08 eV per atom and 147 volumes by 2.2% on average."}, "notes": ["A learned potential took the relaxation's first steps, and DFT finished it. No distortion of lower symmetry was looked for, except any that an order of spins or orbitals brings, so the crystal may be unstable against one.", "The values with spin–orbit coupling rest on a further run, with no atom moved and the spins started along c. All the others leave it out. With Pa to Cm we haven't tested the coupling's effect on the formation energy against measurement, and it can differ much between functionals and between programs.", "The hull is built from a list of measured and predicted phases of these elements, in the same method. Most of those were relaxed by a learned potential and then loosely by DFT, which in a few left the potential's cell as it was.", "In our tests the cohesive energies of 22 transition metals missed by 0.4 eV per atom on average, and a compound carries its elements' errors in proportion.", "In our tests the cohesive energies of Th to Cm missed by up to 1 eV per atom.", "The density takes Pu's mass number as 244.", "A label such as Cl1 counts that element's sites, in the structure's order.", "Our list of phases has no other structure of this formula, so none was compared.", "A partly filled 5f shell has several states in r²SCAN, and a calculation can end in one that is up to 0.1 eV per atom above the lowest, with another gap and another ranking of the magnetic orders.", "The moments on plutonium are the spins alone, without the orbital moment, which opposes the spin and is usually as large or larger. The real moments on plutonium, and their order, may be quite different, or they may vanish. With five 5f electrons plutonium's real moment is about 1 μB at most, and with six it is zero, so a larger spin here doesn't mean a larger real moment.", "Plutonium has no stable isotope, so this crystal is radioactive.", "Its gap is called direct or indirect in the zone of the magnetic cell, which is twice as large as the crystal's primitive cell and folds its bands. r²SCAN puts the filled 5f levels of plutonium too high and the empty ones too low, so the real gap may be much wider than r²SCAN's, as it was by 1.5 to 2 eV in our tests of three dioxides.", "r²SCAN+rVV10 can choose the wrong magnetic order, or give one to a crystal that really has none."], "values": {"formation_energy_eV_per_atom": -2.257, "energy_above_hull_meV_per_atom": 58, "cohesive_energy_eV_per_atom": 4.48, "band_gap_eV": 0.34, "gap_is_direct": true, "least_direct_gap_eV": 0.34, "density_g_per_cm3": 4.16, "volume_Å3_per_atom": 24.22, "magnetic_order": "antiferromagnetic", "kind_of_order_is_decided_in_this_method": true, "net_moment_μB_per_formula_unit": 0.0, "formation_energy_with_spin_orbit_eV_per_atom": -2.24, "band_gap_with_spin_orbit_eV": 0.38, "dimensions_of_bonding": 2, "is_polar": false, "nearest_neighbours_Å": {"Sc–Cl": 2.53, "Pu–Cl": 2.81}, "neighbours": {"Sc": "6 Cl at 2.53 to 2.68 Å and 2 Pu at 3.40 Å [ScCl₆ octahedron, angles 81 to 108°]", "Pu": "6 Cl (4 at 2.81 and 2 at 2.84 Å), 4 Sc at 3.40 Å and 2 Pu at 3.59 Å [PuCl₆ octahedron, angles 79 to 101°]", "Cl1": "2 Sc at 2.58 Å (88° apart) and 1 Pu at 2.84 Å", "Cl2": "3 Sc (2 at 2.59 and 1 at 2.68 Å)", "Cl3": "1 Sc at 2.53 Å and 2 Pu at 2.81 Å"}, "shortest_distances_of_other_pairs_Å": {"Sc–Sc": 3.59}, "lowest_mixture_of_other_formulas": [{"formula": "Pu2Cl5", "space_group": "C2/c", "share_of_atoms": 0.389, "formation_energy_eV_per_atom": -2.505, "structure_is_from": "OQMD"}, {"formula": "ScCl2", "space_group": "R3m", "share_of_atoms": 0.333, "formation_energy_eV_per_atom": -2.289, "structure_is_from": "Alexandria"}, {"formula": "Sc2Cl3", "space_group": "C2/m", "share_of_atoms": 0.278, "formation_energy_eV_per_atom": -2.083, "structure_is_by_analogy": true}], "energy_above_that_mixture_meV_per_atom": 58}, "structure": {"cell": {"a": 14.366, "b": 3.59, "c": 9.028, "beta": 110.57}, "sites": [["Sc", "4i", 0.3465, 0, 0.6909], ["Pu", "2a", 0, 0, 0], ["Cl", "4i", 0.0293, 0, 0.3275], ["Cl", "4i", 0.2921, 0, 0.3745], ["Cl", "4i", 0.3439, 0, 0.97]], "relaxed_in": "r²SCAN+rVV10", "before_relaxation": {"source": "a calculated one from the Alexandria database", "space_group": "C2/m", "cell": {"a": 15.133, "b": 3.674, "c": 9.662, "beta": 113.74}, "sites": [["Sc", "4i", 0.3446, 0, 0.6869], ["Pu", "2a", 0, 0, 0], ["Cl", "4i", 0.0347, 0, 0.3121], ["Cl", "4i", 0.2892, 0, 0.3847], ["Cl", "4i", 0.3487, 0, 0.952]]}}, "notes_on_the_results": {"notes": ["Through its 6 Cl, Sc shares edges with 4 Sc and 2 Pu. Through its 6 Cl, Pu shares edges with 4 Sc and 2 Pu.", "The strongest bonds, judged by their lengths, form layers, and the shortest contact between those is Cl–Cl at 3.44 Å.", "The formation energy is relative to hcp Sc (ferromagnetic in r²SCAN+rVV10, unlike the real metal; the moments lower that metal by about 40 meV per Sc atom), distorted δ-Pu (not its usual form, antiferromagnetic in r²SCAN+rVV10, unlike the real metal) and Cl₂ molecules.", "Spin–orbit coupling changes the gap by at most a third, and on average narrows the direct gaps by under a third of the least one, so the bands are taken not to be inverted by it."]}, "run_times": {"relaxation_and_ground_state": ["The learned potential PET-OMat, first guess at the structure, which DFT may not use (9 atoms): 7 s on 4 vCPUs (AMD EPYC).", "r²SCAN+rVV10 single point (9 atoms, 60 k-points, spin-polarised): 1.7 min on 4 vCPUs (Intel Xeon).", "r²SCAN+rVV10 single point, 23 runs (spin-polarised): from 10 s (9 atoms, 96 k-points, light settings) to 2.1 min (18 atoms, 72 k-points, light settings) on 16 vCPUs, summing to 18 min.", "r²SCAN+rVV10 relaxation, 5 runs (spin-polarised): from 45 s (9 atoms, 96 k-points, 2 steps) to 3.0 min (18 atoms, 108 k-points, 4 steps) on 16 vCPUs (Intel Xeon), summing to 7.9 min.", "r²SCAN+rVV10 single point with band energies, 4 runs (18 atoms, spin-polarised): from 48 s (108 k-points, bands at 11 k-points) to 97 s (108 k-points, bands at 112 k-points) on 16 vCPUs (Intel Xeon), summing to 4.7 min.", "r²SCAN+rVV10+SOC single point with band energies, 2 runs (18 atoms, 40 k-points): 3.8 min (bands at 11 k-points) and 24 min (with a search for the band edges over many further k-points) on 16 vCPUs (AMD EPYC).", "Together these used 15 vCPU-hours."]}}